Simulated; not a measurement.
{"formula": "LaSbO4", "space_group": "P2_1/c", "property": "phonon spectrum", "method": {"name": "harmonic phonons by finite displacements in r²SCAN", "program": "Our DFT code for the forces and phonopy 4.13 for the interpolation, with our own scripts for the force constants and sums", "known_error": "In our tests of r²SCAN on insulators without moments, the highest optical frequency at Γ, without any longitudinal shift, was typically 1.3% from the measured one (91 crystals) and the entropy at 298 K 1.2% (62), with nine in ten within about 6 and 4%, but one soft polar mode was 30% too low."}, "notes": ["The force constants are from frozen waves at 8 distinct wavevectors, on a superlattice that is at least 10 Å across.", "The LO–TO splitting is from Born charges and ε∞ found by perturbation theory in our DFT code with r²SCAN.", "The optical frequencies at Γ are without the shift of the longitudinal modes.", "The sums over the modes are given whether or not the crystal survives to each temperature, and leave out anharmonicity and thermal expansion.", "An instability between the calculated wavevectors could be missed, as could a weak one to a uniform strain.", "The Debye temperature is that of a Debye spectrum with the same mean frequency, and can lie far from the usual one, which rests on the sound waves.", "The dispersion's lines are in the reciprocal axes of the conventional cell, and run from Γ up to the wave that doubles the primitive cell. A point with * is interpolated, which is least sure for the lowest branches, and can make a real mode imaginary. At ζ = 0 the longitudinal modes have their shift for that direction.", "Wavevectors q are in the reciprocal axes of the conventional cell.", "The values leave out spin–orbit coupling.", "The remaining notes are on the crystal's structure and ground state.", "The gap in r²SCAN is typically 20 to 30% too narrow, by our tests."], "caution": "The crystal's structure or ground state is in some doubt; see the notes after the results.", "structure": {"cell": {"a": 5.421, "b": 5.095, "c": 13.672, "beta": 109.52}, "sites": [["La", "4e", 0.1553, 0.1994, 0.1638], ["Sb", "4e", 0.4189, 0.2485, 0.4306], ["O", "4e", 0.0877, 0.1244, 0.333], ["O", "4e", 0.2563, 0.5638, 0.4722], ["O", "4e", 0.3632, 0.0714, 0.5552], ["O", "4e", 0.4948, 0.1045, 0.8136]], "relaxed_in": "r²SCAN", "starting_structure": "a calculated one from the Materials Project"}, "values": {"has_imaginary_modes": false, "highest_frequency_cm-1": 718, "optical_frequencies_at_gamma_cm-1": [61, 63, 64, 70, 103, 103, 116, 118, 118, 130, 135, 136, 137, 144, 152, 156, 170, 175, 181, 193, 198, 215, 219, 235, 238, 242, 252, 254, 255, 255, 263, 287, 291, 299, 317, 338, 338, 347, 349, 355, 363, 418, 426, 428, 470, 477, 482, 501, 520, 523, 525, 529, 553, 570, 574, 588, 596, 601, 603, 614, 628, 633, 661, 667, 670, 683, 702, 704, 708], "highest_longitudinal_frequency_at_gamma_cm-1": 718, "frequencies_at_zone_boundary_cm-1": {"q = (0, 0, 1/2)": [28, 28, 41, 41, 71, 71, 84, 84, 102, 102, 120, 120, 126, 126, 137, 137, 147, 147, 176, 176, 187, 187, 198, 198, 217, 217, 239, 239, 246, 246, 252, 252, 262, 262, 289, 289, 309, 309, 338, 338, 352, 352, 365, 365, 421, 421, 475, 475, 486, 486, 523, 523, 524, 524, 546, 546, 576, 576, 592, 592, 602, 602, 631, 631, 663, 663, 668, 668, 703, 703, 709, 709], "q = (0, 1/2, 1/2)": [45, 45, 71, 71, 87, 87, 96, 96, 100, 100, 108, 108, 133, 133, 136, 136, 173, 173, 177, 177, 192, 192, 194, 194, 227, 227, 242, 242, 246, 246, 253, 253, 270, 270, 274, 274, 313, 313, 314, 314, 368, 368, 381, 381, 433, 433, 440, 440, 508, 508, 515, 515, 521, 521, 530, 530, 587, 587, 593, 593, 609, 609, 624, 624, 659, 659, 679, 679, 695, 695, 695, 695], "q = (0, 1/2, 0)": [47, 47, 72, 72, 86, 86, 88, 88, 104, 104, 108, 108, 128, 128, 142, 142, 173, 173, 177, 177, 188, 188, 200, 200, 225, 225, 244, 244, 249, 249, 255, 255, 267, 267, 273, 273, 313, 313, 314, 314, 367, 367, 381, 381, 433, 433, 442, 442, 506, 506, 513, 513, 518, 518, 536, 536, 587, 587, 594, 594, 606, 606, 627, 627, 657, 657, 679, 679, 694, 694, 695, 695], "q = (1/2, 0, 0)": [51, 56, 72, 79, 88, 92, 93, 99, 105, 105, 109, 116, 122, 124, 130, 137, 160, 165, 171, 178, 178, 185, 185, 190, 204, 210, 237, 241, 253, 254, 257, 257, 270, 276, 288, 289, 303, 310, 345, 352, 361, 361, 370, 374, 413, 416, 433, 453, 483, 485, 494, 497, 505, 507, 561, 567, 572, 572, 609, 610, 614, 619, 625, 642, 658, 659, 675, 681, 687, 694, 702, 709], "q = (1/2, 1/2, 1/2)": [52, 52, 59, 59, 84, 84, 92, 92, 112, 112, 117, 117, 123, 123, 138, 138, 168, 168, 170, 170, 183, 183, 191, 191, 215, 215, 226, 226, 246, 246, 255, 255, 268, 268, 271, 271, 311, 311, 315, 315, 365, 365, 379, 379, 437, 437, 440, 440, 504, 504, 508, 508, 536, 536, 541, 541, 583, 583, 591, 591, 600, 600, 607, 607, 658, 658, 682, 682, 691, 691, 695, 695], "q = (1/2, 1/2, 0)": [54, 54, 57, 57, 87, 87, 94, 94, 108, 108, 113, 113, 126, 126, 140, 140, 168, 168, 171, 171, 181, 181, 191, 191, 215, 215, 225, 225, 246, 246, 255, 255, 268, 268, 272, 272, 310, 310, 315, 315, 365, 365, 378, 378, 435, 435, 443, 443, 503, 503, 507, 507, 535, 535, 542, 542, 582, 582, 592, 592, 600, 600, 608, 608, 657, 657, 682, 682, 691, 691, 695, 695], "q = (1/2, 0, 1/2)": [65, 65, 68, 68, 91, 91, 92, 92, 105, 105, 114, 114, 123, 123, 135, 135, 163, 163, 171, 171, 176, 176, 193, 193, 210, 210, 240, 240, 255, 255, 258, 258, 270, 270, 291, 291, 305, 305, 347, 347, 365, 365, 369, 369, 413, 413, 444, 444, 484, 484, 496, 496, 506, 506, 563, 563, 572, 572, 607, 607, 619, 619, 635, 635, 657, 657, 678, 678, 689, 689, 707, 707]}, "dispersion_cm-1": {"(ζ, 0, 0)": {"ζ = 0": [0, 0, 0, 61, 63, 64, 70, 103, 103, 116, 118, 120, 130, 136, 137, 144, 147, 152, 156, 175, 181, 182, 193, 198, 215, 232, 235, 238, 242, 252, 254, 255, 259, 266, 287, 291, 299, 317, 338, 347, 349, 355, 356, 363, 418, 426, 461, 470, 477, 492, 501, 520, 525, 529, 538, 553, 574, 579, 596, 601, 603, 610, 628, 633, 661, 667, 670, 678, 702, 703, 704, 708], "ζ = 1/4*": [37, 45, 65, 67, 78, 79, 83, 87, 105, 109, 113, 118, 121, 128, 134, 136, 159, 165, 168, 170, 177, 185, 190, 196, 208, 220, 237, 239, 251, 251, 256, 258, 264, 270, 291, 296, 302, 304, 342, 349, 354, 360, 363, 371, 416, 422, 443, 461, 485, 489, 496, 498, 513, 519, 550, 557, 575, 583, 604, 608, 613, 615, 628, 630, 651, 665, 676, 677, 695, 699, 702, 710], "ζ = 1/2": [51, 56, 72, 79, 88, 92, 93, 99, 105, 105, 109, 116, 122, 124, 130, 137, 160, 165, 171, 178, 178, 185, 185, 190, 204, 210, 237, 241, 253, 254, 257, 257, 270, 276, 288, 289, 303, 310, 345, 352, 361, 361, 370, 374, 413, 416, 433, 453, 483, 485, 494, 497, 505, 507, 561, 567, 572, 572, 609, 610, 614, 619, 625, 642, 658, 659, 675, 681, 687, 694, 702, 709]}, "(0, ζ, 0)": {"ζ = 0": [0, 0, 0, 63, 63, 64, 70, 103, 116, 118, 118, 125, 134, 135, 136, 137, 144, 153, 156, 170, 175, 184, 193, 198, 215, 219, 235, 238, 246, 252, 254, 255, 263, 282, 287, 291, 299, 317, 338, 347, 349, 355, 356, 404, 418, 428, 448, 470, 477, 482, 501, 520, 523, 529, 544, 553, 570, 578, 588, 601, 603, 614, 628, 633, 660, 667, 670, 683, 694, 702, 704, 708], "ζ = 1/4*": [41, 42, 49, 74, 78, 82, 86, 90, 100, 115, 118, 121, 123, 132, 135, 138, 142, 161, 168, 177, 180, 190, 196, 203, 208, 229, 235, 239, 252, 252, 262, 263, 266, 271, 285, 286, 300, 309, 324, 327, 351, 368, 370, 393, 425, 431, 448, 463, 484, 497, 505, 509, 518, 519, 543, 552, 574, 579, 595, 600, 610, 619, 623, 637, 639, 671, 673, 684, 686, 696, 703, 704], "ζ = 1/2": [47, 47, 72, 72, 86, 86, 88, 88, 104, 104, 108, 108, 128, 128, 142, 142, 173, 173, 177, 177, 188, 188, 200, 200, 225, 225, 244, 244, 249, 249, 255, 255, 267, 267, 273, 273, 313, 313, 314, 314, 367, 367, 381, 381, 433, 433, 442, 442, 506, 506, 513, 513, 518, 518, 536, 536, 587, 587, 594, 594, 606, 606, 627, 627, 657, 657, 679, 679, 694, 694, 695, 695]}, "(0, 0, ζ)": {"ζ = 0": [0, 0, 0, 61, 63, 65, 70, 103, 103, 116, 118, 119, 130, 136, 137, 137, 144, 152, 156, 175, 181, 193, 198, 203, 215, 219, 235, 238, 242, 252, 254, 255, 257, 265, 287, 291, 299, 317, 338, 338, 349, 355, 363, 367, 418, 426, 470, 477, 477, 501, 520, 523, 525, 529, 535, 553, 574, 577, 590, 596, 601, 603, 628, 633, 661, 664, 667, 670, 702, 704, 708, 711], "ζ = 1/4*": [13, 19, 37, 49, 54, 73, 79, 96, 107, 111, 117, 119, 122, 132, 136, 139, 145, 149, 168, 175, 182, 193, 198, 201, 215, 218, 236, 239, 243, 250, 251, 255, 259, 264, 287, 290, 302, 315, 338, 338, 350, 354, 363, 366, 419, 424, 472, 477, 479, 496, 521, 523, 525, 526, 539, 551, 574, 577, 590, 595, 602, 603, 629, 632, 662, 664, 667, 669, 702, 704, 708, 710], "ζ = 1/2": [28, 28, 41, 41, 71, 71, 84, 84, 102, 102, 120, 120, 126, 126, 137, 137, 147, 147, 176, 176, 187, 187, 198, 198, 217, 217, 239, 239, 246, 246, 252, 252, 262, 262, 289, 289, 309, 309, 338, 338, 352, 352, 365, 365, 421, 421, 475, 475, 486, 486, 523, 523, 524, 524, 546, 546, 576, 576, 592, 592, 602, 602, 631, 631, 663, 663, 668, 668, 703, 703, 709, 709]}}, "density_of_states": {"bin_width_cm-1": 40, "percent_of_modes": [1, 6, 10, 7, 9, 6, 9, 6, 3, 4, 3, 2, 6, 5, 4, 7, 4, 7]}, "mean_frequency_cm-1": 346, "mean_frequency_by_element_cm-1": {"La": 126, "Sb": 240, "O": 427}, "debye_temperature_of_the_mean_frequency_K": 663, "widest_gap_cm-1": 8, "branch_groups": [{"branches": 44, "range_cm-1": [0, 404], "kinetic_energy_percent": {"O": 49, "La": 27, "Sb": 24}}, {"branches": 28, "range_cm-1": [412, 718], "kinetic_energy_percent": {"O": 94}}], "zero_point_energy_meV_per_atom": 64.3, "vibrational_free_energy_meV_per_atom": {"50 K": 64, "100 K": 62, "200 K": 51, "298 K": 33, "600 K": -59, "1000 K": -237}, "vibrational_entropy_J_per_K_mol_atoms": {"50 K": 1.9, "100 K": 6.0, "200 K": 14.3, "298 K": 21.3, "600 K": 36.3, "1000 K": 48.5}, "isochoric_heat_capacity_J_per_K_mol_atoms": {"50 K": 3.7, "100 K": 8.6, "200 K": 15.4, "298 K": 19.2, "600 K": 23.2, "1000 K": 24.3}, "isochoric_specific_heat_at_298_K_J_per_g_K": 0.355, "mean_on_site_force_constant_N_per_m": {"La": 169, "Sb": 602, "O": 205}, "rms_displacement_along_one_axis_at_298_K_Å": {"La": 0.082, "Sb": 0.068, "O": 0.096}, "rms_displacement_along_one_axis_at_0_K_Å": {"La": 0.035, "Sb": 0.031, "O": 0.058}, "rms_displacement_by_axis_at_298_K_Å": {"La": {"a": 0.074, "b": 0.096, "c": 0.075}, "Sb": {"a": 0.075, "b": 0.062, "c": 0.069}, "O": {"a": 0.099, "b": 0.099, "c": 0.091}}}, "ground_state": {"method": "r²SCAN", "program": "our DFT code", "energy_above_hull_meV_per_atom": 0, "magnetic_order": "none"}, "notes_on_the_results": {"notes": ["The zone's boundary is listed only where a wave doubles the cell. The softest mode there has 50% of its kinetic energy on La, 32% on Sb and 18% on O.", "The remaining notes are on the crystal's structure and ground state.", "Only estimates put some other structures of this formula higher, so one may still be lower. They rest partly on a stored DFT result in ABINIT's r²SCAN, shifted by a fit to the scale of our DFT code's r²SCAN, and partly on a structure that a learned potential relaxed, and DFT didn't."]}, "run_times": {"this_property": ["Our DFT code, r²SCAN single point, 163 runs: from 11 s (24 atoms, 64 k-points) to 63 s (48 atoms, 32 k-points) on 16 vCPUs (AMD EPYC), summing to 94 min.", "Our DFT code, r²SCAN DFPT permittivity and Born charges with their ground state (24 atoms, 32 k-points, further k-points of its own for the field's response): 30 s on 16 vCPUs (AMD EPYC).", "phonopy, phonon spectrum and thermal properties from given force constants (24 atoms): 17 s on 4 vCPUs (Intel Xeon).", "phonopy, phonon density of states from given force constants (24 atoms): 5 s on 4 vCPUs (Intel Xeon).", "phonopy, phonon dispersion from given force constants (24 atoms): 2 s on 4 vCPUs (Intel Xeon).", "Together these used 25 vCPU-hours."]}}